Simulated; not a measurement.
{"formula": "Ni3RuB2", "space_group": "C2/m", "property": "Mössbauer parameters", "of": {"nucleus": "99Ru"}, "method": {"name": "r²SCAN", "program": "dft", "known_error": "In our tests its isomer shifts missed 11 measured ones by 0.06 mm/s on average, of a range of 1.9."}, "notes": ["The parameters are for atoms at rest. Velocities are for the γ ray of 89.4 keV. The coupling is eQVzz, for the excited level's tabulated quadrupole moment Q of +231 mb (Stone, IAEA, INDC(NDS)-0833, 2021).", "The isomer shift is against Ru metal, from the density at the nucleus by a straight line that is fitted to the measured shifts of 11 sites. Four of those are complex ions, which we calculated in salts of our own choice. We haven't compared this nucleus's calculated couplings with measured ones."], "values": {"sites": {"Ru": {"isomer_shift_mm_per_s": -0.33, "quadrupole_coupling_mm_per_s": -0.16, "Vzz_1e21_V_per_m2": -2.05, "asymmetry": 0.73, "Vzz_axis": "at 40° to its shortest bond (to B)"}}}, "structure": {"cell": {"a": 13.508, "b": 2.841, "c": 6.192, "beta": 109.44}, "sites": [["Ni", "4i", 0.0195, 0, 0.3117], ["Ni", "4i", 0.3242, 0, 0.5571], ["Ni", "4i", 0.407, 0, 0.9717], ["Ru", "4i", 0.1934, 0, 0.8096], ["B", "4i", 0.1856, 0, 0.2206], ["B", "4i", 0.4312, 0, 0.396]], "relaxed_in": "r²SCAN", "starting_structure": "a calculated one from the Alexandria database"}, "ground_state": {"method": "r²SCAN", "program": "dft", "energy_above_hull_meV_per_atom": 80, "magnetic_order": "none"}, "notes_on_the_results": {"notes": ["By Löwdin's projections, Ru's d orbitals hold 7.26 electrons, and dxy + dx²−y² − (dxz + dyz)/2 − dz² is −0.05, with z along the axis of Vzz. These counts move charge from anions to cations, so they compare only between sites with like neighbours, and to about 0.03 electron. A positive imbalance makes Vzz more positive, but uneven p orbitals, which aren't counted, often outweigh it."]}, "run_times": {"this_property": ["r²SCAN single point with electric field gradients, 2 runs (12 atoms): 29 s (864 k-points) and 40 s (1,728 k-points) on 16 vCPUs (Intel Xeon).", "r²SCAN single point (12 atoms, 864 k-points): 17 s on 16 vCPUs (AMD EPYC).", "Together these used 23 vCPU-minutes."]}}